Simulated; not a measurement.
{"formula": "NiNb2O6", "space_group": "P-1", "property": "band gap", "method": {"name": "HSE06, without phonons or spin–orbit coupling", "program": "dft", "known_error": "In our tests on 44 magnetic insulators of 3d metals, HSE06 missed the measured gap, mostly an edge of absorption, by 0.7 eV on average, and was usually too wide."}, "notes": ["The least direct gap is taken within one spin.", "HSE06's band edges were sought on its k-mesh, at points where the ground state's bands lie at or near their edges, and where its own levels pointed to a narrower gap. So a place that symmetry doesn't fix is usually taken from those bands, and is only rough.", "Excitations within a partly filled d shell can absorb light far below this gap.", "Coordinates of k are in the reciprocal axes of the conventional cell.", "The remaining notes are on the crystal's structure and ground state.", "r²SCAN+U can choose the wrong magnetic order, or give one to a crystal that really has none."], "caution": "The crystal's structure or ground state is in some doubt; see the notes after the results.", "structure": {"cell": {"a": 5.011, "b": 7.447, "c": 9.219, "alpha": 102.29, "beta": 90.07, "gamma": 94.51}, "sites": [["Ni", "1a", 0, 0, 0], ["Ni", "2i", 0.0031, 0.9918, 0.3335], ["Nb", "2i", 0.1037, 0.5779, 0.7624], ["Nb", "2i", 0.4564, 0.7209, 0.1078], ["Nb", "2i", 0.4573, 0.7195, 0.4691], ["O", "2i", 0.1029, 0.8245, 0.8014], ["O", "2i", 0.1668, 0.8577, 0.4836], ["O", "2i", 0.1666, 0.8581, 0.1427], ["O", "2i", 0.2387, 0.5374, 0.2567], ["O", "2i", 0.2863, 0.5221, 0.5793], ["O", "2i", 0.288, 0.5251, 0.9273], ["O", "2i", 0.3304, 0.1595, 0.9964], ["O", "2i", 0.3337, 0.1636, 0.3823], ["O", "2i", 0.3404, 0.2121, 0.7]], "relaxed_in": "r²SCAN+U (U = 2.4 eV on Ni)", "starting_structure": "a guess, made by putting other elements into another crystal's structure, and relaxing or resizing it with learned potentials"}, "values": {"band_gap_eV": 4.12, "gap_type": "between opposite spins", "valence_top_at": "Γ", "conduction_bottom_at": "near k = (0.34, −0.16, 0.04)", "least_direct_gap_eV": 4.2, "least_direct_gap_at": "zone-boundary point k = (0.5, −0.5, 0)", "sizes_of_the_largest_moments_within_atomic_spheres_μB": {"Ni": 1.71}}, "measured": ["Measured on NiNb2O6 (columbite-type orthorhombic, Pbcn): band gap 2.2 eV."], "ground_state": {"method": "r²SCAN+U", "program": "dft", "energy_above_hull_meV_per_atom": 79, "band_gap_eV": 3.16, "magnetic_order": "ferromagnetic", "kind_of_order_is_decided_in_this_method": false}, "notes_on_the_results": {"notes": ["The valence top is in the majority spin, and the conduction bottom in the other.", "The remaining notes are on the crystal's structure and ground state.", "The crystal lies 79 meV per atom above another structure of this formula, a measured one (COD 2002316) in space group Pbcn.", "The magnetic order is undecided, since the lowest states are too close to rank with confidence.", "The gap depends on the order: in r²SCAN+U and on the same k-points, another state, with opposed spins and no net moment, has a gap that is 0.07 eV wider."]}, "run_times": {"this_property": ["HSE06 single point with band energies (27 atoms, 16 k-points, bands at 5 k-points, spin-polarised): 64 s on 16 vCPUs (AMD EPYC)."]}}